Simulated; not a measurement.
{"formula": "Tl3PS4", "space_group": "Pnma", "property": "refractive index and optical absorption", "method": {"name": "r²SCAN+rVV10 by independent particles, moved to HSE06's gap, without excitons, local fields, phonons or spin–orbit coupling", "program": "dft", "known_error": "In our tests on 54 crystals with direct gaps over 1.2 eV, it missed the refractive index measured below the gap by 3% on average, while Abbe numbers were about a quarter too high, and absorption near the edge was often only half the measured."}, "notes": ["If p, d or f levels of Tl form a band edge, spin–orbit coupling mixes them, which can brighten a weak or forbidden transition, though not one that parity forbids, and can shrink the spread between polarisations.", "The onsets share the error of HSE06's gap. In our tests on 56 compounds of Tl, Pb or Bi, HSE06 without spin–orbit coupling missed the measured gap by 0.5 eV on average, and was usually too wide.", "Coordinates of k are in the reciprocal axes of the conventional cell.", "The remaining notes are on the crystal's structure and ground state.", "The gap in r²SCAN+rVV10 is typically 20 to 30% too narrow, by our tests.", "With spin–orbit coupling a gap in r²SCAN+rVV10 is usually too narrow, so it needn't be nearer the real one than the gap without."], "caution": "Some of these results are doubtful; see the notes after them.", "structure": {"cell": {"a": 8.758, "b": 10.754, "c": 8.992}, "sites": [["Tl", "4c", 0.1172, 0.25, 0.1114], ["Tl", "8d", 0.0571, 0.5474, 0.3029], ["P", "4c", 0.2222, 0.25, 0.5284], ["S", "4c", 0.0068, 0.25, 0.4396], ["S", "4c", 0.2003, 0.25, 0.7576], ["S", "8d", 0.161, 0.5939, 0.9659]], "relaxed_in": "r²SCAN+rVV10", "starting_structure": "a measured one from the Crystallography Open Database"}, "values": {"refractive_index_at_long_wavelengths": 2.6, "electronic_permittivity": 6.76, "refractive_index_at_589_nm": 2.81, "refractive_index_at_589_nm_by_polarisation": {"along a": 2.81, "along b": 2.82, "along c": 2.81}, "birefringence_at_long_wavelengths": 0.007, "birefringence_at_589_nm": 0.013, "abbe_number": null, "onset_of_direct_absorption_at_1_per_μm_eV": 2.99, "onset_above_band_gap_eV": 0.36, "onset_of_direct_absorption_at_10_per_μm_eV": 3.23, "direct_absorption_at_589_nm_per_μm": 0, "efficiency_of_an_ideal_solar_cell_0.5_μm_thick_by_direct_absorption_percent": 4.9}, "ground_state": {"method": "r²SCAN+rVV10", "program": "dft", "energy_above_hull_meV_per_atom": 0, "magnetic_order": "none"}, "notes_on_the_results": {"notes": ["Every transition is moved up by 0.42 eV, which makes the least direct gap 2.63 eV, as in HSE06. That is also its band gap.", "The transition across r²SCAN+rVV10's least direct gap, at a point near k = (0, 0, 0.17), is forbidden or nearly so: its Kane energy 2|p|²/m is under 0.01 eV. The first transition at that point whose mean Kane energy is 1 eV or more lies 0.54 eV higher.", "Direct absorption that is under 1 per μm, but can still matter in a thick piece, begins at the least direct gap of 2.63 eV.", "Some polarisation reaches 1 per μm at 2.87 eV, and at 3.12 eV all of them do, a spread of 0.25 eV. By axis, it is first reached at 3.11 eV along a, 2.87 eV along b and 3.12 eV along c.", "Up to 10 eV, the mean ε₂, smoothed by 0.1 eV, has a peak of 10 at 5.3 eV.", "The mean index rises by 0.2015 from 656 to 486 nm, for an Abbe number of 9.0, which doesn't count, since the crystal absorbs at or near those wavelengths.", "Sunlight (AM1.5G) offers 4.8 mA/cm² above the band gap of 2.63 eV, of which a film 500 nm thick on a mirror, with no reflection at its front, absorbs 2.3. With only the radiative loss of a perfect absorber with that gap, a film's efficiency would be 4.9%.", "Spin–orbit coupling, which is left out, narrows the least direct gap by 0.18 eV, and may move the onsets by as much.", "The remaining notes are on the crystal's structure and ground state.", "The ground state's band edges weren't searched for again with spin–orbit coupling, so its gap with that may be too wide."]}, "run_times": {"this_property": ["HSE06 single point with band energies (32 atoms, 8 k-points, bands at 7 k-points): 40 s on 32 vCPUs (AMD EPYC).", "r²SCAN+rVV10 single point with independent-particle optics, 2 runs (32 atoms, 24 k-points): 17 s (1 k-point for the optics, 57 empty bands) and 6.9 min (152 empty bands, k·p interpolation between the k-points) on 16 vCPUs (AMD EPYC).", "Together these used 2.3 vCPU-hours."]}}